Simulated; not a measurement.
{"formula": "C7H11NO8Sr", "space_group": "P-1", "property": "spin–orbit splittings at the band edges", "method": {"name": "r²SCAN with spin–orbit coupling", "program": "dft", "known_error": "In our tests on 11 semiconductors with no atom heavier than tellurium, r²SCAN's split-off energies were typically 5% under the measured ones (in Carrier and Wei, arXiv:cond-mat/0403409), while its gaps are usually too narrow, and its spin splittings have had only one test against measurement (Sakano et al., arXiv:1205.3005)."}, "notes": ["The bands, and so the gap, were made self-consistent with spin–orbit coupling, with no atom moved.", "The crystal has an inversion, which with time reversal keeps every level twofold, so no band's spins are split.", "Coordinates of k are in the reciprocal axes of the conventional cell.", "The remaining notes are on the crystal's structure and ground state.", "The gap in r²SCAN+rVV10 is typically 20 to 30% too narrow, by our tests."], "structure": {"cell": {"a": 6.901, "b": 8.373, "c": 10.628, "alpha": 62.53, "beta": 73.43, "gamma": 71.05}, "sites": [["Sr", "2i", 0.2191, 0.4172, 0.0994], ["C", "2i", 0.2285, 0.088, 0.6883], ["C", "2i", 0.272, 0.6462, 0.5312], ["C", "2i", 0.3229, 0.5982, 0.7718], ["C", "2i", 0.376, 0.6735, 0.6117], ["C", "2i", 0.406, 0.1803, 0.6077], ["C", "2i", 0.4822, 0.7842, 0.3215], ["C", "2i", 0.4624, 0.2368, 0.4599], ["O", "2i", 0.0343, 0.2227, 0.042], ["O", "2i", 0.1344, 0.0562, 0.6207], ["O", "2i", 0.1504, 0.1391, 0.3336], ["O", "2i", 0.1724, 0.646, 0.2121], ["O", "2i", 0.1763, 0.5155, 0.8311], ["O", "2i", 0.1806, 0.0497, 0.8227], ["O", "2i", 0.43, 0.6154, 0.8414], ["O", "2i", 0.4855, 0.8084, 0.9957], ["N", "2i", 0.3249, 0.6996, 0.3893], ["H", "2i", 0.0381, 0.8796, 0.9023], ["H", "2i", 0.059, 0.0714, 0.3328], ["H", "2i", 0.0523, 0.7488, 0.1877], ["H", "2i", 0.1409, 0.1836, 0.9734], ["H", "2i", 0.1467, 0.1069, 0.4351], ["H", "2i", 0.1446, 0.5767, 0.5835], ["H", "2i", 0.2217, 0.6582, 0.2876], ["H", "2i", 0.3845, 0.7433, 0.072], ["H", "2i", 0.3979, 0.9042, 0.9256], ["H", "2i", 0.3817, 0.2122, 0.3994], ["H", "2i", 0.5205, 0.8237, 0.2062]], "relaxed_in": "r²SCAN+rVV10", "starting_structure": "a measured one from the Crystallography Open Database"}, "values": {"r²SCAN_gap_without_the_coupling_eV": 3.92, "r²SCAN_gap_with_the_coupling_eV": 3.92, "valence_top_at": "near k = (0.04, −0.25, 0.29)", "conduction_bottom_at": "near k = (0.21, 0.08, 0.12)", "valence_spin_splitting_meV": 0, "valence_spin_splitting_coefficient_α_eV_Å": 0, "conduction_spin_splitting_meV": 0, "conduction_spin_splitting_coefficient_α_eV_Å": 0}, "ground_state": {"method": "r²SCAN+rVV10", "program": "dft", "energy_above_hull_meV_per_atom": 113, "magnetic_order": "none"}, "notes_on_the_results": {"notes": ["Without the coupling, neither edge is a threefold level that lies clear of the other bands, so no split-off energy is given.", "The remaining notes are on the crystal's structure and ground state.", "Its volume ends 5% smaller than in the measured structure from which it began. The calculation leaves out thermal and zero-point expansion."]}, "run_times": {"this_property": ["r²SCAN single point, 2 runs (56 atoms): 11 s (24 k-points) and 29 s (90 k-points) on 16 vCPUs (AMD EPYC).", "r²SCAN single point with band energies, 3 runs (56 atoms, 24 k-points): from 13 s (bands at 15 k-points) to 33 s (bands at 94 k-points) on 16 vCPUs (AMD EPYC), summing to 61 s.", "r²SCAN+SOC single point with band energies (56 atoms, 24 k-points, with a search for the band edges over many further k-points): 37 s on 16 vCPUs (AMD EPYC).", "Together these used 37 vCPU-minutes."]}}